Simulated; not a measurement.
{"formula": "RbIO3", "space_group": "R3m", "property": "lattice thermal conductivity", "of": {"temperature_K": 300}, "method": {"name": "the phonons' Boltzmann equation with three-phonon, four-phonon and isotope scattering, and wave-like tunnelling between branches, on forces from r²SCAN", "program": "The DFT code, phono3py 4.13 and FourPhonon 1.3, with our own scripts for the force constants", "known_error": "In our tests near 300 K, some in PBEsol, crystals that were too anharmonic for this method or had imaginary modes came out at 0.3 to 4 times the measured value."}, "notes": ["The crystal is taken as perfectly ordered, and any mixing of its elements on one kind of site, as in a solid solution, would usually lower the conductivity, and greatly if their masses differ widely.", "Wavevectors q are in the reciprocal axes of the conventional cell.", "The values leave out spin–orbit coupling.", "The remaining notes are on the crystal's structure and ground state.", "The gap in r²SCAN is typically 20 to 30% too narrow, by our tests.", "With spin–orbit coupling a gap in r²SCAN is usually too narrow, so it needn't be nearer the real one than the gap without."], "caution": "Some of these results are doubtful; see the notes after them.", "structure": {"cell": {"a": 6.404, "c": 7.915}, "sites": [["Rb", "3a", 0, 0, 0], ["I", "3a", 0, 0, 0.4878], ["O", "9b", 0.1445, 0.8555, 0.3796]], "relaxed_in": "r²SCAN", "starting_structure": "a calculated one from the Materials Project"}, "values": {"conductivity_W_per_m_K": null}, "ground_state": {"method": "r²SCAN", "program": "dft", "energy_above_hull_meV_per_atom": 0, "magnetic_order": "none"}, "notes_on_the_results": {"notes": ["The conductivity isn't settled, since at 300 K the calculated widths of its phonons are on average 14.6% of their frequencies, and we trust this perturbation theory only up to 8%. Without four-phonon scattering, whose calculated rates are unsure once they are so high, the mean width would be 5.7%. The fitted force constants give no imaginary phonon.", "The solution itself came to 0.73 W/(m K), as a mean over directions. That and the figures below may be far off, and count as no values. In our tests, crystals that were too anharmonic mostly came out at 0.4 to 0.9 times their measured conductivities, but CuI at 4 times. The force constants were fitted to the forces in 166 randomly displaced supercells, with Born charges found by perturbation theory with r²SCAN.", "By direction, the solution came to 0.74 W/(m K) in the plane of a and b, and 0.71 along c.", "The heat capacity is 1.83 MJ/(m³ K). In displacements as large as classical thermal motion's, the cubic forces are 18% of the harmonic ones. The strongest bonds set that figure, which says little of a loosely held atom. Over all the modes, most of which carry little heat, the phonons' widths are on average 14.6% of their frequencies, and would be 5.7% without four-phonon scattering. Four-phonon collisions make 35% of the scattering of those that carry the heat.", "Half of the heat is carried by phonons below 43 cm⁻¹, and nine tenths below 304, in a spectrum that reaches 803 and whose widest gap runs from 375 to 716. Half is carried by free paths of over 5.1 nm, in modes that hold 1.4% of the heat capacity. Half is carried by phonons that are faster than 1.9 km/s, and half by those that live longer than 2.4 ps. These medians follow whichever modes still carry the heat, so more scattering can raise them.", "By frequency, in steps of 50 cm⁻¹ from zero, the shares of the heat are 59, 26, 3, 2, 0, 0, 4 and 4%, with 2% above 400. By branch, counted from the lowest at each wavevector, the first 6 carry 23, 25, 31, 3, 1 and 2%, and the other 9 together 15%.", "These are the 8 modes with the largest shares of the heat on this mesh of 3,267 wavevectors, each with its number of equivalent wavevectors, its frequency, speed and lifetime, and their joint share: branch 3 at q = (1/11, 0, 0), ×6, 18 cm⁻¹, 3.4 km/s, 9.2 ps, 2.9%; branch 3 at q = (0, 0, 1/9), ×2, 17 cm⁻¹, 3.5 km/s, 24 ps, 2.6%; branch 3 at q = (1/11, 0, 1/9), ×6, 28 cm⁻¹, 3.7 km/s, 8.1 ps, 2.5%; branch 2 at q = (1/11, 0, 0), ×6, 12 cm⁻¹, 2.3 km/s, 13 ps, 1.9%; branch 3 at q = (0, 1/11, 1/9), ×6, 27 cm⁻¹, 3.6 km/s, 6.0 ps, 1.8%; branch 3 at q = (1/11, 1/11, 1/9), ×12, 37 cm⁻¹, 3.4 km/s, 3.6 ps, 1.6%; branch 2 at q = (0, 1/11, 1/9), ×6, 15 cm⁻¹, 2.0 km/s, 15 ps, 1.4%; branch 2 at q = (0, 0, 1/9), ×2, 11 cm⁻¹, 2.2 km/s, 30 ps, 1.3%. The modes nearest Γ also stand for the longer waves that the mesh misses, so their shares, and those of the lowest frequencies, depend on the mesh. The four-phonon rates are sampled at random, so the lifetime and share of a mode that is scattered mostly that way can be far off.", "It would be 72% higher without four-phonon scattering, the same with one isotope of each element, and the same by relaxation times. The rise without four-phonon scattering is more than those collisions' share suggests, partly since it rests on modes with little other scattering, which are sampled coarsely. Tunnelling between modes gives 27% of it, or 0.20 W/(m K), which is left out of the shares of the heat above. Our own correction for the longest sound waves, which phono3py's mesh samples poorly, gives 6% of the conductivity. In grains of 100 nm, whose walls scatter every phonon, it is 0.68 W/(m K), or 93% as much. That includes 0.20 W/(m K) of tunnelling, which was calculated again with the walls' scattering added to the modes' widths. Of the heat in those grains, tunnelling aside, half is carried below 47 cm⁻¹ and nine tenths below 309, and the lowest three branches carry 77%. With tunnelling, the conductivity within such a grain is 0.71 W/(m K) along a, 0.71 along b and 0.63 along c. Tunnelling isn't calculated again for the mean values without four-phonon scattering and with one isotope of each element, but is held at 0.20 W/(m K).", "By the fitted force constants, the lowest optical mode at Γ is 78 cm⁻¹, moving the atoms mostly along c, with 67% of its kinetic energy on Rb and 23% on I; and the lowest mode of the waves that double the cell, at q = (0, 1/2, 1), is 22 cm⁻¹, moving the atoms mostly perpendicular to c, with 68% of its kinetic energy on O, 17% on Rb and 15% on I. Under 40 cm⁻¹ the fit can be off by tens of cm⁻¹, and can hide a weak instability. A mode can be low because its atoms are heavy, so these shares needn't show which atom is held most loosely.", "At 300 K its phonons are strongly damped. Heat then also shifts their frequencies, which is left out, and can change the value by a third or more.", "In its harmonic spectrum, by frozen waves, a mode at Γ or on the zone's boundary is too soft, beside the calculation's noise, to be sure of its frequency or that it's real."]}, "run_times": {"this_property": ["Drawing of randomly displaced supercells: 1 s on 4 vCPUs (AMD EPYC).", "r²SCAN single point, 168 runs: from 4 s (20 atoms, 2×2×2 k-mesh) to 18 s (30 atoms, 9 k-points) on 4 vCPUs (AMD EPYC), summing to 27 min.", "r²SCAN single point, 2 runs (30 atoms, 18 k-points): 8 to 9 s each on 16 vCPUs (AMD EPYC).", "r²SCAN DFPT permittivity and Born charges with their ground state (5 atoms, 108 k-points, further k-points of its own for the field's response): 7 s on 4 vCPUs (AMD EPYC).", "phono3py and FourPhonon, phonon Boltzmann transport with three-phonon scattering and randomly sampled four-phonon processes, after a fit of force constants to given forces (5 atoms, 3,267 three-phonon q-points): 5.2 min on 16 vCPUs (AMD EPYC).", "Together these used 3.2 vCPU-hours."]}}